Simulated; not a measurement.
{"fragment": "CH3CH2O", "formula": "C2H5O", "covered_by": "CH2CHCH2*, 3 in the cell, or 2.9 a nm²", "face": "Ru(0001)", "about": "Part of a network of reactions for the thermal atomic layer deposition of Ru on itself. The slab was cut from the crystal at rev-vdW-DF2's lattice (a = 2.711, c = 4.276 Å), and is 6.4 Å thick, with its lowest 50% of atoms held. In rev-vdW-DF2's tests of this slab with Cl, CO and an adatom, a finer k-mesh than the energies' moved an energy of adsorption by up to 0.01 eV (0.5%), a wider cell (where the site was the same) by 0.01 eV (0.6%), and more held layers by 0.07 eV (3.3%), where the percentages are of those energies' mean size.", "method": "Plane-wave PAW DFT in our DFT code. rev-vdW-DF2 made the structures and vibrations, from starts that learned potentials proposed, and r²SCAN+rVV10, optB88-vdW and RPBE are single points on those structures. optB88-vdW is close kin to rev-vdW-DF2, so their agreement shows little. RPBE has no dispersion, so it binds large fragments too weakly, to the slab and to each other. A star marks what is adsorbed. Energies are electronic, with no zero-point energy unless they say so. PET-MAD ran with D3 dispersion. The slab is Ru64, with its lowest 32 atoms held, in a cell of 1.02 nm² by 25 Å, with a dipole correction. Its k-mesh is 2×2 shifted for structures and 3×3 shifted for energies, which are extrapolated from a Gaussian smearing of 0.2 eV. Each energy had a search for lower electronic states. rev-vdW-DF2's also tested for a magnet, and the other methods have spin only where it found one. In a bond or a structure the slab's atoms are marked (s) and the layer's (l), and z is from the slab's highest atom under the layer alone. Atoms count as bonded within 1.22 times the sum of their covalent radii plus 0.1 Å, and hollows of different stacking aren't told apart. Wavenumbers are with the slab held still, so by the reduced mass the stretch of a bond to one of its atoms is too low, by up to about half where that atom is much the lighter. The layer is held still too, so the stretch of a heavy atom's bond to one of its light atoms can be several times too low. The layer's copies are spectators, and whatever the equation names is added to them. Every structure has that same count, which stay whole on the slab but are arranged anew, and its energy is taken against the layer alone, as its own search arranged it, which needn't be the lowest way. What is added can squeeze the spectators into the rest of a small cell, which can cost more than on a wide face at this coverage. Only a metal atom that is added, bare or in a complex, may bond to spectators, and not if one of its ligands is their like. Any other bond to one counts as another species, and so as another step. Whether such a layer would form, or last at a process's temperature, isn't tested here.", "the_layer_alone_in_rev-vdW-DF2": {"copies_by_their_bonds": {"C to 1 Ru (×3)": 2, "C to 1 Ru; C to 2 Ru (×2)": 1}}, "known_errors": ["Against 9 binding energies of H, O and small molecules on Ru, Rh and Ir, derived from measurements, the mean absolute error was 0.33 eV (29% of the mean size) in rev-vdW-DF2, 0.49 (43%) in r²SCAN+rVV10, 0.33 (29%) in optB88-vdW and 0.29 (25%) in RPBE. In rev-vdW-DF2, all of them were too strong. RPBE's error is mostly that of NH₃ and two alkanes, which it binds too weakly or not at all. In rev-vdW-DF2, 7 differences between them of over 0.2 eV (0.61 on average) were 25% off, and 100% had the right sign. So rev-vdW-DF2 missed our pass mark (0.2 eV and 25%, with differences under 50% off and 85% right in sign). Trends between faces are barely tested. No measured case had a halogen, a precursor or a large ligand, or was on Mo or a compound.", "That check is of clean faces. Among spectators only two values were checked, water's binding among O on Ru and CO's barrier to burning among O on Rh (with 0.44 of a layer, against the measured 0.5), and the mean absolute error was 0.18 eV (20% of the mean size) in rev-vdW-DF2, 0.33 (37%) in r²SCAN+rVV10, 0.18 (21%) in optB88-vdW and 0.27 (30%) in RPBE. These are too few for a pass.", "A lower arrangement may exist. A fragment that is no step's reactant has seldom had such a start.", "Of 161 random states and tops on covered faces, a search twice as long from another seed found one lower by over 0.1 eV for 29 (18%), by 1.12 eV at most, and only a higher one for 25. It found one for 1 of the 2 that had none.", "In 14 random cases with no spin in the narrower cells, VASP's r²SCAN+rVV10 gave the saddles' heights over their two ends within 0.008 eV of this program's on average (1.0% of their mean size), and 0.04 eV at worst."], "search": "The learned potential PET-MAD relaxed 72 starts, and then 32 changes to the lowest. Some were set aside, as a spectator broke up (4 starts); it broke up (1 start). Another learned potential relaxed the lowest again. DFT relaxed 5 of the proposed structures.", "reaction": "2 CH4(g) + H2O(g) → CH3CH2O* + 2.5 H2(g)", "its_energy_eV": {"covered": {"rev-vdW-DF2": 0.89, "r²SCAN+rVV10": 0.94, "optB88-vdW": 0.76, "RPBE": 2.21, "range": "1.45 eV, 121% of their mean size (0.18 eV without RPBE)", "signs": "agree"}, "clean": {"rev-vdW-DF2": 0.7, "r²SCAN+rVV10": 0.72, "optB88-vdW": 0.62, "RPBE": 1.83}}, "rise_from_the_clean_face_eV": {"rev-vdW-DF2": 0.19, "r²SCAN+rVV10": 0.22, "optB88-vdW": 0.14, "RPBE": 0.37, "range": "0.23 eV, 100% of their mean size (0.08 eV without RPBE)", "signs": "agree"}, "in_rev-vdW-DF2": {"bonded": "O to 3 Ru", "bonded_on_the_clean_face": "O to 3 Ru", "bonds_to_the_slab_Å": {"O8–Ru(s)": [2.19, 2.2, 2.22]}, "own_bonds_Å": {"C1–H2": 1.1, "C1–H3": 1.1, "C1–H4": 1.1, "C1–C5": 1.51, "C5–H6": 1.11, "C5–H7": 1.11, "C5–O8": 1.43}, "bader_charge_e": -0.52, "bader_charges_e": {"C1": 0.02, "H2": 0.01, "H3": 0.0, "H4": -0.0, "C5": 0.51, "H6": -0.0, "H7": -0.01, "O8": -1.05}, "work_function_eV": {"the_layer_alone": 3.92, "with_it": 3.65}, "wavenumbers_cm-1": "54 77 119 180 222 270 299 480 793 872 1017 1071 1119 1248 1322 1345 1418 1426 1446 2879 2913 2928 2998 3012", "to_the_nearest_spectators_Å": ["H7–H(l) 2.10", "H6–H(l) 2.45", "H6–H(l) 2.55"], "structure_Å": "C1 0.00 0.00 3.49; H2 -0.94 0.43 3.11; H3 -0.05 -0.02 4.59; H4 0.84 0.65 3.19; C5 0.20 -1.40 2.94; H6 -0.66 -2.05 3.21; H7 1.11 -1.85 3.35; O8 0.30 -1.38 1.52; Ru(s) 0.30 -2.86 -0.09; Ru(s) -1.00 -0.57 -0.06; Ru(s) 1.65 -0.57 -0.06; H(l) 2.37 -3.30 2.48; H(l) -0.89 -4.42 2.62; H(l) -3.01 -1.36 2.51"}, "run_times": ["a search for a fragment's layers with the learned potential PET-MAD (136 atoms): 3,846 s on 16 vCPUs (AMD EPYC).", "anneals by molecular dynamics, and relaxations with a learned potential, and not DFT (88 atoms): 125 s on one shared H100.", "relaxations with a learned potential, and not DFT, 2 runs (88 to 96 atoms): 2 to 3 s each on one shared H100.", "rev-vdW-DF2 relaxation of a slab in our DFT code, 9 runs (88 to 96 atoms): 64 to 516 s each on 16 vCPUs (AMD EPYC, Intel Xeon).", "rev-vdW-DF2 single point on a slab in our DFT code, with a search for lower electronic states, 4 runs (88 to 96 atoms): 24 to 472 s each on 16 vCPUs (AMD EPYC, Intel Xeon).", "a search for a fragment's poses with the learned potential PET-MAD (72 atoms): 322 s on 16 vCPUs (AMD EPYC).", "a search for a fragment's poses among spectators with the learned potential PET-MAD (96 atoms): 395 s on 16 vCPUs (AMD EPYC).", "r²SCAN+rVV10 single point on a slab in our DFT code, with a search for lower electronic states, 2 runs (88 to 96 atoms): 158 to 181 s each on 16 vCPUs (AMD EPYC).", "optB88-vdW single point on a slab in our DFT code, with a search for lower electronic states, 2 runs (88 to 96 atoms): 54 to 93 s each on 16 vCPUs (AMD EPYC).", "RPBE single point on a slab in our DFT code, with a search for lower electronic states, 2 runs (88 to 96 atoms): 42 to 43 s each on 16 vCPUs (AMD EPYC).", "rev-vdW-DF2 force constants of an adsorbate by finite differences in our DFT code, 2 runs (96 atoms): 441 to 755 s each on 16 vCPUs (AMD EPYC, Intel Xeon)."]}